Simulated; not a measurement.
{"formula": "Er", "space_group": "P6_3/mmc", "property": "relaxed structure and ground state", "method": {"name": "revPBE+D3", "program": "our DFT code", "in_general": "The crystal is relaxed with density functional theory in our DFT code, a plane-wave PAW code, using revPBE+D3, with spin. That is revPBE, a GGA functional, with the D3(BJ) correction for dispersion forces. DFT starts from a learned potential's guess (PET-MAD or PET-OMat) where that lies near the starting structure, and from the starting structure too where the guess goes far. A few collinear magnetic orders are tried wherever a moment survives, and the relaxation keeps the starting symmetry unless such an order lowers it. All this is at 0 K, for perfectly ordered crystals, without zero-point energy, spin–orbit coupling or a Hubbard U.", "caveats": ["Holding 4f in the core can leave false steps in formation energy against La and Lu, which keep it in the valence. We haven't measured them in revPBE+D3. A frozen 4f shell overstates the lanthanides' contraction. In our r²SCAN tests against measured cells, insulators' volumes were typically 2% too large with Pr or Nd and 1 to 2% too small with Dy to Tm, against 0.5% too large with Y, La or Lu.", "Our PAW files hold the 4f electrons of Er in the core, as those of a trivalent ion, so its 4f moments and levels are left out unless a method treats that shell by name."]}, "notes": ["Er is calculated as trivalent, with its 4f electrons held in the core, so their moment and levels are left out. Its PAW file is pslibrary's, regenerated by Quantum ESPRESSO 7.5's atomic code with an added f projector that was set by agreement with VASP.", "Holding 4f in the core can leave false steps in formation energy against La and Lu, which keep it in the valence. We haven't measured them in revPBE+D3. A frozen 4f shell overstates the lanthanides' contraction. In our r²SCAN tests against measured cells, insulators' volumes were typically 2% too large with Pr or Nd and 1 to 2% too small with Dy to Tm, against 0.5% too large with Y, La or Lu."], "values": {"volume_Å3_per_atom": 29.67, "density_g_per_cm3": 9.36, "formation_energy_eV_per_atom": 0.0, "band_gap_eV": 0.0, "magnetic_order_without_4f_moments": "none"}, "structure": {"cell": {"a": 3.534, "c": 5.485}, "sites": [["Er", "2c", "1/3", "2/3", 0.25]], "relaxed_in": "revPBE+D3", "starting_structure": "a measured one from the Crystallography Open Database", "before_relaxation": {"space_group": "P6_3/mmc", "cell": {"a": 3.559, "c": 5.587}, "sites": [["Er", "2c", "1/3", "2/3", 0.25]]}}, "measured": ["Measured at an unlisted temperature: a = 3.559 Å and c = 5.587 Å (Spedding et al., Acta Crystallographica, 1956; COD 9010995). The relaxed volume is 3.2% smaller."], "notes_on_the_results": {"notes": ["Relaxed Er: space group P6_3/mmc, 2 atoms in the primitive cell, 29.67 Å³ per atom, 9.36 g/cm³", "Neighbours: Er has 12 Er (6 at 3.42 and 6 at 3.53 Å) [anticuboctahedron].", "Formation energy: 0.000 eV per atom, from hcp Er (space group P6_3/mmc).", "Magnetism: no moments. No lower state came from starting with parallel or opposed spins. Er's 4f moment is left out, since its 4f electrons are held in the core.", "Band gap (revPBE+D3): none, so it is a metal. The density of states at the Fermi level, averaged over about 0.1 eV, is 1.65 per eV per atom."]}, "run_times": {"this_calculation": ["Our DFT code, revPBE+D3 single point, 6 runs: from 1 s (2 atoms, 196 k-points, spin-polarised) to 14 s (4 atoms, 576 k-points, spin-polarised, light settings) on 4 vCPUs (AMD EPYC), summing to 37 s.", "Our DFT code, revPBE+D3 relaxation, 2 runs (2 atoms): 4 s (1,764 k-points, 4 steps) and 6 s (4,332 k-points, 3 steps) on 4 vCPUs (AMD EPYC).", "Our DFT code, revPBE+D3 single point with band energies (2 atoms, 847 k-points, bands at 300 k-points): 3 s on 4 vCPUs (AMD EPYC).", "s-dftd3, D3 dispersion energies at several volumes (2 atoms): 1 s on 4 vCPUs (Intel Xeon).", "Together these used 3.4 vCPU-minutes."]}}